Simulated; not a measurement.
{"material": "amorphous HfO₂ on monolayer MoTe₂", "family": "amorphous insulators on monolayer channels", "design": {"channel": "MoTe2", "host": "Hf", "guest": null, "share": 0.3, "nitrogen": 0}, "what": "one periodic stack of amorphous HfO₂ and monolayer MoTe₂, with two interfaces", "formula": "Hf45Mo12H8O94Te24", "method": "A stack is periodic, with one perfect trigonal prismatic sheet of 12 formula units between the two faces of a film of the insulator. The film was melted and quenched alone by the learned potential PET-MAD, with every mass set to 25 u, and four hydrogens on each face, which extra anions balance (two H₂O in an oxide). Restraints kept it within 21 Å, the anions apart, and each hydrogen on an anion near its face. That potential, with D3's dispersion, laid the sheet on the film and set the stack's height. Then r²SCAN+rVV10 relaxed its atoms for up to about eight steps at Γ, and r²SCAN at one other k-point lined up the sheet and the film's middle by the potentials at their atoms. The insulator's edges are medians over 6 cells of the glass alone, which PET-MAD quenched and r²SCAN relaxed. They are from PBE0 with 1/ε∞ of exact exchange, in one snapshot of PET-MAD's zero-point and 300 K vibrations. The sheet is cut from the 2H crystal, as r²SCAN+rVV10 relaxes that. Its edges are the free sheet's in HSE06, each moved as spin–orbit coupling moves r²SCAN's. The code is our DFT code, but for the crystal, the spin–orbit shifts and the glass's ε∞, which are VASP's.", "check_against_measurements": {"summary": "This method failed its check, against 20 barriers for holes by photoemission on MoS₂ and WS₂ of one or more layers. A change of insulator was 1.31 eV off (root mean square), where 0.5 was allowed and predicting no change gives 1.28. The values were 1.0 eV off, and the worst, one each of TiO₂ and ZnO, 2.5 eV. Three changes of channel on silica were 0.95 eV off, against 0.57. Six conduction edges by internal photoemission were from 0.4 eV too low to 1.4 eV too high. These figures are from before hydrogen was tethered to the anions in the melt. The channel's gap, which the barrier for electrons subtracts, is unchecked, as are the density, the permittivity and the bonds.", "properties": {}}, "caveats": ["The barriers rest on the dipoles of the film's faces, which the potential and the assumed amount of hydrogen set, and the standard errors leave that out. The potential feels no long-range field, and nothing keeps a film unpolarised. So a stack's barriers are for the film's middle, between faces whose own can differ by 2 eV. An insulator that is grown on a sheet may meet it quite differently, and its screening of the sheet's gap isn't included.", "A stack has a gap if r²SCAN gives it over 0.3 eV at its one k-point. The others are averaged in, and the mean is unsound if they are the majority.", "By our own rule, a cell is partly crystallised if its cations' strongest Bragg peak is over half a perfect crystal's. Glassy ones have 0.15 to 0.4 of it, and some lie between.", "The hybrid's gaps of these glasses can miss those of real films by about 2 eV either way. Silica's is 9.9 eV against a measured 8.9 (Afanas'ev and Stesmans, 2000).", "The quick quench leaves defects in some films, such as molecules of water, or silicon with under four anions."], "this_stack": {"electron_barrier_ev": 2.141, "hole_barrier_ev": 2.72, "r2scan_gap_at_one_k_point_ev": 1.514}, "mean_of_all_stacks": {"electron_barrier_ev": 1.716, "hole_barrier_ev": 3.143, "percent_with_a_gap": 100.0}, "partly_crystallised": false, "strongest_bragg_peak_of_the_cations": 0.28, "closest_pair_across_without_hydrogen": {"atoms": "Te–O", "angstrom": 3.13}, "hydrogens_on_no_anion": 0, "quench_ps": 13.8, "structure_from_learned_potential": {"lattice_angstrom": [[12.271, 0.0, 0.0], [-6.135, 10.627, 0.0], [0.0, 0.0, 23.855]], "sites_fractional": [["Mo", 0.1618, 0.6752, 0.077], ["Te", 0.83, 0.34, 0.0026], ["Te", 0.8285, 0.3394, 0.1538], ["Mo", 0.3302, 0.0064, 0.076], ["Te", 0.9949, 0.6707, 0.001], ["Te", 0.9958, 0.6739, 0.1532], ["Mo", 0.1637, 0.1747, 0.0764], ["Te", 0.8277, 0.8388, 0.002], ["Te", 0.8306, 0.8398, 0.1529], ["Mo", 0.3311, 0.5064, 0.0787], ["Te", 0.9956, 0.1734, 0.002], ["Te", 0.9987, 0.1731, 0.1531], ["Mo", 0.4966, 0.8397, 0.0778], ["Te", 0.1629, 0.5048, 0.0052], ["Te", 0.1617, 0.5084, 0.1514], ["Mo", 0.496, 0.3398, 0.0774], ["Te", 0.1622, 0.0056, 0.001], ["Te", 0.1607, 0.0051, 0.1491], ["Mo", 0.6626, 0.6733, 0.0785], ["Te", 0.3305, 0.3414, 0.002], ["Te", 0.3297, 0.3387, 0.1529], ["Mo", 0.8305, 0.0067, 0.0779], ["Te", 0.4961, 0.6724, 0.003], ["Te", 0.4963, 0.6736, 0.154], ["Mo", 0.6631, 0.1737, 0.0777], ["Te", 0.3302, 0.8388, 0.0014], ["Te", 0.3294, 0.8404, 0.1518], ["Mo", 0.8301, 0.5065, 0.0781], ["Te", 0.4975, 0.1742, 0.0015], ["Te", 0.495, 0.1728, 0.1523], ["Mo", 0.9942, 0.8369, 0.076], ["Te", 0.6636, 0.5074, 0.0031], ["Te", 0.662, 0.5056, 0.1533], ["Mo", 0.9941, 0.3378, 0.0786], ["Te", 0.6633, 0.0064, 0.0027], ["Te", 0.6635, 0.0071, 0.1533], ["Hf", 0.3276, 0.1386, 0.3243], ["O", 0.5847, 0.2398, 0.6314], ["Hf", 0.8764, 0.2493, 0.7483], ["O", 0.6502, 0.5653, 0.5677], ["O", 0.2838, 0.6683, 0.2767], ["Hf", 0.3194, 0.8496, 0.3033], ["O", 0.6272, 0.2978, 0.4276], ["O", 0.6023, 0.3493, 0.7449], ["Hf", 0.5514, 0.9614, 0.5337], ["Hf", 0.1236, 0.2214, 0.2948], ["Hf", 0.3856, 0.3682, 0.4133], ["Hf", 0.6908, 0.6155, 0.341], ["Hf", 0.5727, 0.3769, 0.583], ["O", 0.151, 0.6304, 0.7593], ["O", 0.0036, 0.7804, 0.556], ["O", 0.4954, 0.8929, 0.3033], ["O", 0.0501, 0.6597, 0.663], ["O", 0.5899, 0.6255, 0.678], ["Hf", 0.0313, 0.4862, 0.8111], ["O", 0.3604, 0.4052, 0.7711], ["Hf", 0.0483, 0.7177, 0.7469], ["O", 0.9475, 0.5967, 0.8119], ["O", 0.0892, 0.0985, 0.7828], ["O", 0.9002, 0.9544, 0.4306], ["O", 0.9142, 0.9856, 0.5468], ["Hf", 0.9926, 0.9324, 0.603], ["O", 0.2762, 0.2888, 0.3469], ["O", 0.2427, 0.1963, 0.704], ["O", 0.1477, 0.7471, 0.4748], ["O", 0.9793, 0.4291, 0.7235], ["O", 0.5661, 0.8447, 0.6078], ["O", 0.4423, 0.5619, 0.4524], ["O", 0.7773, 0.8962, 0.666], ["O", 0.784, 0.0547, 0.7417], ["O", 0.9436, 0.1963, 0.4423], ["O", 0.2143, 0.8716, 0.7218], ["O", 0.3316, 0.8039, 0.3917], ["O", 0.6506, 0.3036, 0.5295], ["O", 0.7274, 0.0066, 0.3859], ["O", 0.0663, 0.3083, 0.5389], ["Hf", 0.5441, 0.9725, 0.378], ["Hf", 0.1026, 0.3692, 0.4373], ["Hf", 0.8066, 0.3871, 0.4679], ["O", 0.8827, 0.7506, 0.3265], ["O", 0.9863, 0.4081, 0.6193], ["O", 0.7664, 0.5463, 0.4743], ["Hf", 0.3628, 0.6766, 0.4373], ["O", 0.1798, 0.3874, 0.2569], ["O", 0.2686, 0.3253, 0.594], ["O", 0.181, 0.9846, 0.5924], ["O", 0.4082, 0.2004, 0.557], ["O", 0.4132, 0.7832, 0.511], ["O", 0.3814, 0.0081, 0.3609], ["Hf", 0.1462, 0.4893, 0.3084], ["Hf", 0.5066, 0.4526, 0.7238], ["O", 0.0226, 0.8306, 0.4279], ["O", 0.6386, 0.0837, 0.5945], ["O", 0.7115, 0.7136, 0.4106], ["O", 0.1289, 0.5451, 0.8796], ["O", 0.8946, 0.2136, 0.2778], ["Hf", 0.204, 0.0327, 0.7427], ["O", 0.1831, 0.6838, 0.572], ["O", 0.9758, 0.0698, 0.3284], ["Hf", 0.0885, 0.2889, 0.6256], ["O", 0.3111, 0.9947, 0.2631], ["Hf", 0.215, 0.8883, 0.4124], ["O", 0.0865, 0.8744, 0.7982], ["O", 0.5057, 0.264, 0.3091], ["O", 0.4624, 0.3557, 0.6516], ["O", 0.0066, 0.4475, 0.4665], ["O", 0.8636, 0.6322, 0.7174], ["Hf", 0.1335, 0.5445, 0.6776], ["O", 0.2128, 0.1413, 0.2632], ["Hf", 0.6448, 0.7208, 0.5992], ["O", 0.3876, 0.1139, 0.778], ["O", 0.0892, 0.124, 0.6172], ["Hf", 0.209, 0.8588, 0.5461], ["Hf", 0.6639, 0.3085, 0.3472], ["Hf", 0.7656, 0.278, 0.6027], ["O", 0.931, 0.544, 0.5406], ["O", 0.7152, 0.994, 0.5038], ["O", 0.5681, 0.479, 0.3922], ["Hf", 0.8528, 0.1817, 0.3613], ["Hf", 0.9795, 0.9266, 0.3671], ["Hf", 0.7598, 0.4766, 0.7916], ["O", 0.8328, 0.8496, 0.7755], ["O", 0.3174, 0.7187, 0.6704], ["O", 0.0046, 0.2017, 0.7056], ["O", 0.5393, 0.8113, 0.4146], ["Hf", 0.5448, 0.1815, 0.7063], ["O", 0.2375, 0.538, 0.496], ["Hf", 0.3267, 0.4471, 0.5318], ["O", 0.0105, 0.5218, 0.2906], ["O", 0.188, 0.4133, 0.6948], ["Hf", 0.3586, 0.6994, 0.5889], ["O", 0.169, 0.0112, 0.3696], ["O", 0.0469, 0.324, 0.8023], ["Hf", 0.8964, 0.1357, 0.524], ["O", 0.3834, 0.2067, 0.4185], ["O", 0.9368, 0.5737, 0.4088], ["Hf", 0.284, 0.1743, 0.621], ["O", 0.8291, 0.2687, 0.5243], ["O", 0.3602, 0.0782, 0.6748], ["Hf", 0.6224, 0.581, 0.4783], ["O", 0.7612, 0.4472, 0.6216], ["O", 0.8649, 0.1536, 0.6125], ["O", 0.4738, 0.4041, 0.5046], ["O", 0.2368, 0.3285, 0.4633], ["O", 0.8261, 0.346, 0.8045], ["Hf", 0.7214, 0.8742, 0.444], ["Hf", 0.9556, 0.6815, 0.4762], ["Hf", 0.7018, 0.0158, 0.6601], ["O", 0.6908, 0.4543, 0.8663], ["O", 0.3749, 0.9055, 0.5898], ["Hf", 0.9276, 0.0091, 0.7345], ["O", 0.7394, 0.2153, 0.6905], ["Hf", 0.0739, 0.4981, 0.545], ["Hf", 0.9575, 0.626, 0.3319], ["O", 0.1374, 0.7759, 0.3352], ["O", 0.6763, 0.7549, 0.5141], ["O", 0.5332, 0.0488, 0.4657], ["O", 0.0271, 0.9382, 0.6924], ["O", 0.4567, 0.6067, 0.5745], ["Hf", 0.1751, 0.2924, 0.7565], ["O", 0.6611, 0.5741, 0.7714], ["O", 0.6599, 0.1441, 0.3369], ["Hf", 0.7633, 0.7216, 0.7168], ["Hf", 0.8995, 0.6206, 0.6161], ["O", 0.2322, 0.5329, 0.3852], ["O", 0.8315, 0.7434, 0.6283], ["O", 0.5322, 0.0004, 0.7026], ["O", 0.0562, 0.3203, 0.3545], ["O", 0.2991, 0.9889, 0.4844], ["O", 0.7613, 0.4976, 0.3191], ["O", 0.8316, 0.3253, 0.3906], ["Hf", 0.3588, 0.9009, 0.6742], ["Hf", 0.474, 0.1771, 0.4812], ["O", 0.219, 0.5103, 0.6013], ["O", 0.5958, 0.6578, 0.2882], ["H", 0.253, 0.989, 0.2343], ["H", 0.3626, 0.6749, 0.2656], ["H", 0.5859, 0.7307, 0.2895], ["H", 0.8278, 0.1612, 0.2524], ["H", 0.1894, 0.5307, 0.8986], ["H", 0.0202, 0.875, 0.8196], ["H", 0.644, 0.4945, 0.877], ["H", 0.4103, 0.1402, 0.8162]]}, "structure_after_r2scan": {"lattice_angstrom": [[12.271, 0.0, 0.0], [-6.135, 10.627, 0.0], [0.0, 0.0, 23.855]], "sites_fractional": [["Mo", 0.1959, 0.7118, 0.0749], ["Te", 0.8637, 0.36, 0.9969], ["Te", 0.8627, 0.3599, 0.1559], ["Mo", 0.3818, 0.0268, 0.0746], ["Te", 0.0284, 0.6913, 0.9956], ["Te", 0.0302, 0.6944, 0.1548], ["Mo", 0.1977, 0.211, 0.0754], ["Te", 0.8609, 0.859, 0.9963], ["Te", 0.8648, 0.8607, 0.1553], ["Mo", 0.3821, 0.5264, 0.077], ["Te", 0.0301, 0.1937, 0.9969], ["Te", 0.0311, 0.1914, 0.1542], ["Mo", 0.5131, 0.843, 0.0756], ["Te", 0.1986, 0.5257, 0.0108], ["Te", 0.196, 0.5283, 0.1433], ["Mo", 0.5126, 0.3423, 0.0767], ["Te", 0.1962, 0.026, 0.0063], ["Te", 0.1952, 0.0243, 0.1398], ["Mo", 0.6963, 0.7121, 0.077], ["Te", 0.3652, 0.3608, 0.9972], ["Te", 0.363, 0.3587, 0.1561], ["Mo", 0.8805, 0.0256, 0.0755], ["Te", 0.53, 0.6927, 0.9973], ["Te", 0.5289, 0.6944, 0.1557], ["Mo", 0.6973, 0.2111, 0.076], ["Te", 0.3638, 0.8596, 0.9959], ["Te", 0.3632, 0.8601, 0.1535], ["Mo", 0.8814, 0.5264, 0.0764], ["Te", 0.5316, 0.1952, 0.9966], ["Te", 0.5296, 0.1921, 0.1553], ["Mo", 0.0101, 0.8403, 0.0744], ["Te", 0.6967, 0.5281, 0.0103], ["Te", 0.6969, 0.527, 0.1452], ["Mo", 0.0115, 0.3416, 0.0767], ["Te", 0.6969, 0.0272, 0.0076], ["Te", 0.6973, 0.0269, 0.1438], ["Hf", 0.316, 0.1342, 0.3234], ["O", 0.5797, 0.2364, 0.632], ["Hf", 0.8693, 0.2437, 0.7487], ["O", 0.6362, 0.557, 0.5674], ["O", 0.273, 0.6668, 0.2757], ["Hf", 0.311, 0.8477, 0.3027], ["O", 0.6195, 0.294, 0.4273], ["O", 0.5921, 0.3381, 0.7481], ["Hf", 0.545, 0.9581, 0.5341], ["Hf", 0.1112, 0.2188, 0.2927], ["Hf", 0.3764, 0.3627, 0.4117], ["Hf", 0.6826, 0.6122, 0.3411], ["Hf", 0.5644, 0.3703, 0.5832], ["O", 0.1407, 0.6221, 0.7613], ["O", 0.996, 0.7759, 0.557], ["O", 0.4861, 0.8883, 0.3047], ["O", 0.0483, 0.6526, 0.6614], ["O", 0.5837, 0.6208, 0.6792], ["Hf", 0.0183, 0.4785, 0.8126], ["O", 0.3567, 0.4005, 0.7701], ["Hf", 0.0394, 0.7099, 0.7454], ["O", 0.9257, 0.5844, 0.8074], ["O", 0.0826, 0.0935, 0.7834], ["O", 0.8928, 0.9492, 0.4306], ["O", 0.909, 0.9838, 0.5454], ["Hf", 0.9824, 0.9284, 0.6025], ["O", 0.2666, 0.2849, 0.3456], ["O", 0.2336, 0.1896, 0.7042], ["O", 0.1389, 0.7452, 0.4749], ["O", 0.9686, 0.4232, 0.7239], ["O", 0.5613, 0.8408, 0.6086], ["O", 0.4333, 0.5559, 0.4527], ["O", 0.7806, 0.9009, 0.6665], ["O", 0.7759, 0.0496, 0.7428], ["O", 0.9363, 0.1925, 0.4414], ["O", 0.2059, 0.8649, 0.7222], ["O", 0.3253, 0.8019, 0.3933], ["O", 0.6423, 0.2998, 0.529], ["O", 0.7193, 0.0024, 0.3872], ["O", 0.0605, 0.3034, 0.5392], ["Hf", 0.536, 0.9682, 0.3788], ["Hf", 0.0963, 0.3659, 0.4363], ["Hf", 0.801, 0.385, 0.467], ["O", 0.8744, 0.7469, 0.3267], ["O", 0.9781, 0.4014, 0.6197], ["O", 0.7582, 0.5436, 0.4749], ["Hf", 0.3559, 0.6729, 0.4377], ["O", 0.1717, 0.3881, 0.2564], ["O", 0.2627, 0.321, 0.5948], ["O", 0.1722, 0.9796, 0.5929], ["O", 0.4011, 0.1956, 0.5581], ["O", 0.4078, 0.7796, 0.5115], ["O", 0.3713, 0.0036, 0.3608], ["Hf", 0.1384, 0.4882, 0.3085], ["Hf", 0.5049, 0.4487, 0.7245], ["O", 0.0121, 0.8234, 0.4263], ["O", 0.6318, 0.0802, 0.5948], ["O", 0.7031, 0.709, 0.4108], ["O", 0.0957, 0.534, 0.8848], ["O", 0.891, 0.2065, 0.2764], ["Hf", 0.1935, 0.0252, 0.7432], ["O", 0.1774, 0.68, 0.5698], ["O", 0.9661, 0.0688, 0.3305], ["Hf", 0.0798, 0.2831, 0.6257], ["O", 0.2999, 0.9911, 0.2629], ["Hf", 0.2073, 0.8848, 0.4127], ["O", 0.0742, 0.8651, 0.7974], ["O", 0.4959, 0.2588, 0.3104], ["O", 0.4573, 0.3484, 0.654], ["O", 0.0004, 0.4418, 0.4665], ["O", 0.8679, 0.6434, 0.7075], ["Hf", 0.1259, 0.5372, 0.6789], ["O", 0.1984, 0.135, 0.263], ["Hf", 0.6339, 0.7127, 0.5979], ["O", 0.378, 0.1076, 0.7781], ["O", 0.0808, 0.1193, 0.6176], ["Hf", 0.2025, 0.856, 0.5462], ["Hf", 0.6555, 0.3037, 0.3469], ["Hf", 0.7602, 0.275, 0.6031], ["O", 0.9242, 0.5397, 0.5402], ["O", 0.7081, 0.9901, 0.5042], ["O", 0.5595, 0.475, 0.3922], ["Hf", 0.8453, 0.1759, 0.3605], ["Hf", 0.9724, 0.9243, 0.3666], ["Hf", 0.7388, 0.4548, 0.8006], ["O", 0.8257, 0.8444, 0.7752], ["O", 0.3096, 0.7128, 0.6707], ["O", 0.997, 0.1961, 0.7066], ["O", 0.5318, 0.8061, 0.4148], ["Hf", 0.5346, 0.1743, 0.7058], ["O", 0.2307, 0.5341, 0.4969], ["Hf", 0.3173, 0.4392, 0.5313], ["O", 0.0005, 0.5187, 0.2927], ["O", 0.18, 0.4059, 0.6952], ["Hf", 0.349, 0.6932, 0.5888], ["O", 0.1607, 0.0081, 0.3704], ["O", 0.0427, 0.3226, 0.8019], ["Hf", 0.8897, 0.1332, 0.5227], ["O", 0.3746, 0.2023, 0.4184], ["O", 0.9289, 0.5669, 0.4118], ["Hf", 0.275, 0.1682, 0.6216], ["O", 0.8232, 0.2667, 0.5244], ["O", 0.3517, 0.0715, 0.6744], ["Hf", 0.6124, 0.5748, 0.4777], ["O", 0.7554, 0.4451, 0.6208], ["O", 0.8579, 0.1495, 0.6121], ["O", 0.4642, 0.396, 0.5038], ["O", 0.2286, 0.3238, 0.4623], ["O", 0.817, 0.3343, 0.807], ["Hf", 0.7141, 0.8697, 0.4443], ["Hf", 0.947, 0.6797, 0.4775], ["Hf", 0.6955, 0.0125, 0.6601], ["O", 0.6637, 0.421, 0.8731], ["O", 0.3673, 0.9002, 0.5903], ["Hf", 0.9193, 0.0047, 0.7347], ["O", 0.7331, 0.2089, 0.6902], ["Hf", 0.0649, 0.493, 0.5452], ["Hf", 0.9495, 0.6223, 0.335], ["O", 0.131, 0.7713, 0.3366], ["O", 0.6676, 0.7493, 0.5141], ["O", 0.5257, 0.0456, 0.4666], ["O", 0.0199, 0.9341, 0.6921], ["O", 0.4463, 0.5999, 0.574], ["Hf", 0.1697, 0.2876, 0.757], ["O", 0.6671, 0.5677, 0.7702], ["O", 0.6529, 0.1394, 0.3372], ["Hf", 0.759, 0.7194, 0.7155], ["Hf", 0.8935, 0.6193, 0.6174], ["O", 0.2264, 0.5304, 0.3853], ["O", 0.8186, 0.7403, 0.6245], ["O", 0.5237, 0.9949, 0.7024], ["O", 0.0477, 0.3186, 0.3538], ["O", 0.292, 0.9862, 0.4849], ["O", 0.7543, 0.4941, 0.3218], ["O", 0.8248, 0.3207, 0.3904], ["Hf", 0.3503, 0.8944, 0.6746], ["Hf", 0.4661, 0.1747, 0.481], ["O", 0.2089, 0.5051, 0.6022], ["O", 0.5835, 0.6519, 0.2902], ["H", 0.247, 0.9904, 0.2324], ["H", 0.3501, 0.6728, 0.2621], ["H", 0.5714, 0.7238, 0.2902], ["H", 0.8267, 0.1509, 0.2504], ["H", 0.1558, 0.5412, 0.9125], ["H", 0.0061, 0.8647, 0.8179], ["H", 0.6579, 0.4679, 0.9043], ["H", 0.4041, 0.1466, 0.8143]]}, "definitions": "The barrier for holes is the channel's valence edge less the insulator's, and that for electrons is the insulator's conduction edge less the channel's. By our own rule, the glass's valence edge passes over one filled level for every 20 anions, which in oxides usually puts it 0.2 to 0.7 eV under the highest, and with nitrogen can put it further. Its conduction edge passes over up to as many empty levels that are spread over fewer than ten atoms.", "run_times": ["r²SCAN and HSE06 on the channel in our DFT code, 2 runs (3 to 12 atoms): 17 to 235 s each on 16 vCPUs (AMD EPYC, Intel Xeon).", "melt, quench and vibrations of the glass with PET-MAD, 6 runs (99 atoms): 858 to 1,550 s each on 4 vCPUs (AMD EPYC, Intel Xeon).", "r²SCAN relaxation of the glass in our DFT code, 6 runs (99 atoms): 121 to 575 s each on 16 vCPUs (AMD EPYC, Intel Xeon).", "levels of the glass in our DFT code, once with HSE06 and twice with dielectric-dependent PBE0, 6 runs (99 atoms): 457 to 883 s each on 16 vCPUs (AMD EPYC, Intel Xeon).", "melt and quench of the film with PET-MAD, 16 runs (147 atoms): 1,958 to 2,576 s each on 4 vCPUs (AMD EPYC).", "relaxation of the sheet on the film with PET-MAD and D3, 16 runs (183 atoms): 486 to 861 s each on 4 vCPUs (AMD EPYC).", "r²SCAN+rVV10 relaxation of the stack in our DFT code, 16 runs (183 atoms): 149 to 481 s each on 16 vCPUs (AMD EPYC, Intel Xeon)."]}